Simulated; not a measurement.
{"formula": "BaAgTeF", "space_group": "P4/nmm", "property": "core-level binding energy in X-ray photoemission", "of": {"line": "Ba 3d5/2"}, "method": {"name": "HSE06 without the valence electrons' spin–orbit coupling, with a core electron taken out of one atom in a supercell of 64 atoms, and the valence electrons relaxed (ΔSCF)", "program": "dft", "known_error": "In our tests without moments, this calculation in HSE06 put 15 measured lines of elements past Ti too low by 0.4 to 2.8 eV, and in our runs it put the 3d lines of Ba and Cs about 5 eV below estimates that add r²SCAN's shift to the metal's measured line, so only differences between one element's crystals should be set against measurements."}, "notes": ["The hole leaves the supercell charged. The DFT code adds 0.31 eV for its periodic images, with the electrons' permittivity of 4.8 to 6.2 that it gives in r²SCAN.", "Counted from the valence band's top, an energy tells as much of that top as of the atom's charge, and a spectrum that is counted from the Fermi level would lie higher.", "If the valence band's top is mainly of the p states of Te, spin–orbit coupling would raise it, and the energy with it, by tenths of an eV.", "The energies are the calculation's own, with no measured line to set their scale. In the supercell, the DFT code's search for a lower state of the electrons was off. Satellites, vibrations and surfaces are left out.", "The remaining notes are on the crystal's structure and ground state.", "r²SCAN+rVV10 puts Cu's and Ag's filled d levels too high, so such a compound's gap is typically 0.6 to 1.1 eV too narrow, and can close.", "With spin–orbit coupling a gap in r²SCAN+rVV10 is usually too narrow, so it needn't be nearer the real one than the gap without."], "structure": {"origin_choice": 2, "cell": {"a": 4.529, "c": 9.544}, "sites": [["Ag", "2a", 0.75, 0.25, 0], ["Ba", "2c", 0.25, 0.25, 0.3538], ["Te", "2c", 0.25, 0.25, 0.8129], ["F", "2b", 0.75, 0.25, 0.5]], "relaxed_in": "r²SCAN+rVV10", "starting_structure": "a calculated one from the Materials Project"}, "values": {"binding_energy_from_the_valence_band_top_eV": 775.85, "counted_from": "the valence band's top"}, "ground_state": {"method": "r²SCAN+rVV10", "program": "dft", "energy_above_hull_meV_per_atom": 0, "magnetic_order": "none"}, "notes_on_the_results": {"notes": ["The same calculation in plain r²SCAN gives 778.91 eV. Part of that difference is the core's own, and alike in all of the element's crystals."]}, "run_times": {"this_property": ["HSE06 single point (8 atoms, 32 k-points): 9 s on 16 vCPUs (AMD EPYC).", "r²SCAN DFPT permittivity and Born charges with their ground state (8 atoms, 100 k-points, further k-points of its own for the field's response): 17 s on 16 vCPUs (AMD EPYC).", "pydefect, image-charge correction: 1 s on 4 vCPUs (Intel Xeon).", "HSE06 ΔSCF core-level binding energy from a ground state and a spin-polarised core-hole run (64 atoms, 4 k-points): 29 min on 32 vCPUs (Intel Xeon).", "r²SCAN+rVV10 single point (8 atoms, 32 k-points): 7 s on 4 vCPUs (AMD EPYC).", "r²SCAN single point (8 atoms, 32 k-points): 9 s on 4 vCPUs (AMD EPYC).", "r²SCAN ΔSCF core-level binding energy from a ground state and a spin-polarised core-hole run (64 atoms, 4 k-points): 2.1 min on 16 vCPUs (AMD EPYC).", "Together these used 16 vCPU-hours."]}}